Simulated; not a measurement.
{"formula": "AgMnO2", "space_group": "Cmcm", "property": "band gap", "method": {"name": "HSE06, without phonons or spin–orbit coupling", "program": "dft", "known_error": "In our tests on 44 magnetic insulators of 3d metals, HSE06 missed the measured gap, mostly an edge of absorption, by 0.7 eV on average, and was usually too wide."}, "notes": ["Whether the gap is direct is judged in the zone of the magnetic cell, which is 4 times as large as the crystal's primitive cell and folds its bands.", "The remaining notes are on the crystal's structure and ground state.", "r²SCAN+U can choose the wrong magnetic order, or give one to a crystal that really has none.", "With a U, an order of the d orbitals can distort a crystal far more than it really does."], "caution": "The crystal's structure or ground state is in some doubt; see the notes after the results.", "values": {"band_gap_eV": 2.17, "gap_type": "indirect", "least_direct_gap_eV": 2.41, "sizes_of_the_largest_moments_within_atomic_spheres_μB": {"Mn": 3.34}}, "measured": ["Measured on AgMnO2 (C2/m): band gap 1.43 eV (powder, indirect optical transition)."], "structure": {"cell": {"a": 2.901, "b": 5.603, "c": 12.427}, "sites": [["Ag", "4c", 0, 0.3718, 0.25], ["Mn", "4a", 0, 0, 0], ["O", "8f", 0, 0.3632, 0.0823]], "relaxed_in": "r²SCAN+U (U = 1.7 eV on Mn)", "starting_structure": "a calculated one from the Materials Project"}, "ground_state": {"method": "r²SCAN+U", "program": "dft", "energy_above_hull_meV_per_atom": 0, "band_gap_eV": 0.99, "magnetic_order": "antiferromagnetic"}, "notes_on_the_results": {"notes": ["The remaining notes are on the crystal's structure and ground state.", "The crystal's relaxation began in space group P6_3/mmc with 8 atoms in the primitive cell, and didn't keep that symmetry.", "Against the structure on which the magnetic orders were first compared, the lowest one's relaxation strains the crystal by up to 5.6% and shifts atoms by up to 0.20 Å."]}, "run_times": {"this_property": ["HSE06 single point with band energies (32 atoms, 18 k-points, bands at 8 k-points, spin-polarised): 74 s on 16 vCPUs (AMD EPYC)."]}}